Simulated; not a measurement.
{"formula": "Ca4CoNi2C5", "space_group": "C2/m", "property": "Bader charges", "method": {"name": "r²SCAN, with Bader's analysis of the density", "program": "our DFT code", "known_error": "In our tests on over 100 crystals, our DFT code's and VASP's mean charges of an element differed by 0.01 e in the median, and by about 0.3 e at most, in perchlorates, where our DFT code's match a calculation with all the electrons."}, "notes": ["Sites are numbered by element in the order of the structure's list, and are given only where an element's atoms differ by 0.05 e or more.", "A Bader charge is not an oxidation state: in a salt it's usually smaller, and in an alloy it also counts how the atoms share the space.", "Our own script averages the atoms' charges, and gives any maximum of the density on a bond between two like atoms of a non-metal or metalloid to those atoms.", "The remaining notes are on the crystal's structure and ground state.", "r²SCAN puts the magnetic metals Cr, Fe and Co too low in energy beside many of their compounds, so one that has been made can seem unstable, most of all where that element is among its competing phases.", "In an intermetallic compound, boride, carbide or silicide of a transition metal, the gap in r²SCAN can be too wide as well as too narrow.", "r²SCAN can choose the wrong magnetic order, or give one to a crystal that really has none."], "values": {"mean_charges_e": {"Ca": 1.44, "Co": 0.05, "Ni": -0.29, "C": -1.04}, "charges_of_unlike_sites_e": {"C1": -1.46, "C2": -0.88, "C3": -1.0}, "mean_basin_volumes_Å3": {"Ca": 13.7, "Co": 18.7, "Ni": 19.0, "C": 15.1}}, "structure": {"cell": {"a": 11.069, "b": 3.768, "c": 9.736, "beta": 112.78}, "sites": [["Ca", "4i", 0.0999, 0, 0.3977], ["Ca", "4i", 0.2542, 0, 0.8361], ["Co", "2a", 0, 0, 0], ["Ni", "4i", 0.4581, 0, 0.1632], ["C", "2b", 0, 0.5, 0], ["C", "4i", 0.3269, 0, 0.3883], ["C", "4i", 0.3977, 0, 0.3094]], "relaxed_in": "r²SCAN", "starting_structure": "a calculated one, made by putting other elements into a structure from the Materials Project or the Crystallography Open Database and relaxing it with the learned potential PET-OMat"}, "ground_state": {"method": "r²SCAN", "program": "our DFT code", "energy_above_hull_meV_per_atom": 12, "magnetic_order": "antiferromagnetic"}, "run_times": {"this_property": ["Our DFT code, r²SCAN single point with Bader charges (24 atoms, 120 k-points, spin-polarised): 91 s on 16 vCPUs (AMD EPYC)."]}}